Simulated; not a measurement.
{"formula": "Th3PuN6", "space_group": "P-1", "property": "Bader charges", "method": {"name": "r²SCAN, with Bader's analysis of the density", "program": "our DFT code", "known_error": "In our tests on over 100 crystals, our DFT code's and VASP's mean charges of an element differed by 0.01 e in the median, and by about 0.3 e at most, in perchlorates, where our DFT code's match a calculation with all the electrons."}, "notes": ["Sites are numbered by element in the order of the structure's list, and are given only where an element's atoms differ by 0.05 e or more.", "A Bader charge is not an oxidation state: in a salt it's usually smaller, and in an alloy it also counts how the atoms share the space.", "Our own script averages the atoms' charges, and gives any maximum of the density on a bond between two like atoms of a non-metal or metalloid to those atoms.", "The values leave out spin–orbit coupling.", "The remaining notes are on the crystal's structure and ground state.", "A partly filled 5f shell has several states in r²SCAN, and a calculation can end in one that is up to 0.1 eV per atom above the lowest, with another gap and another ranking of the magnetic orders. An order of the 5f electrons can distort a crystal far more here than it really does: in our tests it strained a cubic one by 3.5%.", "r²SCAN puts the filled 5f levels of plutonium too high and the empty ones too low, so the real gap may be much wider than r²SCAN's.", "With spin–orbit coupling a gap in r²SCAN is usually too narrow, so it needn't be nearer the real one than the gap without.", "r²SCAN can choose the wrong magnetic order, or give one to a crystal that really has none."], "caution": "The crystal's structure or ground state is in some doubt; see the notes after the results.", "structure": {"cell": {"a": 6.928, "b": 7.005, "c": 7.053, "alpha": 91.99, "beta": 91.51, "gamma": 92.37}, "sites": [["Th", "2i", 0.0562, 0.7552, 0.5634], ["Th", "2i", 0.2481, 0.4415, 0.946], ["Th", "2i", 0.438, 0.9417, 0.2501], ["Pu", "1a", 0, 0, 0], ["Pu", "1h", 0.5, 0.5, 0.5], ["N", "2i", 0.0328, 0.6971, 0.8998], ["N", "2i", 0.0919, 0.9646, 0.302], ["N", "2i", 0.2136, 0.4436, 0.5753], ["N", "2i", 0.2899, 0.0874, 0.9667], ["N", "2i", 0.4143, 0.802, 0.5574], ["N", "2i", 0.4419, 0.5895, 0.1943]], "relaxed_in": "r²SCAN", "starting_structure": "a calculated one from the Alexandria database"}, "values": {"mean_charges_e": {"Th": 2.46, "Pu": 2.22, "N": -1.6}, "charges_of_unlike_sites_e": {"N1": -1.63, "N2": -1.63, "N3": -1.53, "N4": -1.55, "N5": -1.62, "N6": -1.65}, "mean_basin_volumes_Å3": {"Th": 19.9, "Pu": 15.1, "N": 16.0}}, "ground_state": {"method": "r²SCAN", "program": "our DFT code", "energy_above_hull_meV_per_atom": 11, "magnetic_order": "antiferromagnetic", "kind_of_order_is_decided_in_this_method": false}, "notes_on_the_results": {"notes": ["The remaining notes are on the crystal's structure and ground state.", "The crystal's relaxation began in space group R-3 with 20 atoms in the primitive cell, and didn't keep that symmetry.", "The ground state's moments on plutonium are the spins alone, without the orbital moments that spin–orbit coupling brings. The real moments on plutonium, and their order, may be quite different, or they may vanish.", "The magnetic order is undecided, since the lowest states are too close to rank with confidence.", "The ground state's band edges weren't searched for again with spin–orbit coupling, so its gap with that may be too wide."]}, "run_times": {"this_property": ["Our DFT code, r²SCAN single point with Bader charges (40 atoms, 64 k-points, spin-polarised): 6.6 min on 16 vCPUs (Intel Xeon)."]}}